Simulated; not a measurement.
{"material": "amorphous C₆₄Si₃₆ at 2.043 g/cm³", "nominal_atomic_percent": {"C": 64.0, "Si": 36.0}, "how_its_cells_were_made": "Learned potentials (NEPs) cooled 6 melts of about 100 atoms (starting temperature 3400 to 3900 K) at 7.5 to 34 K/ps, at the stated density. Of several coolings of each, the amorphous one of lowest energy was annealed by the learned potential PET-MAD. The amorphous ones were 4 from NEP89 and 1 from the NEP fitted to PBEsol. VASP, in r²SCAN+rVV10 without spin, then relaxed each glass's atoms at 0 K. Springs hindered gas molecules from forming while it was hot. The density is an input. So fast a quench leaves far more dangling bonds than a real film has, and the composition may really crystallise or unmix.", "remarks": ["Some of these results are doubtful; see the notes after them."], "cell": "Number 2 of 4. One cell's values scatter about the glass's.", "atoms_in_the_cell": {"C": 64, "Si": 36}, "structure": {"method": "A learned potential's quench, last relaxed in r²SCAN+rVV10 by our DFT code.", "cubic_cell_side_angstrom": 11.31, "positions_angstrom": {"C": [[4.85, 11.04, 3.85], [10.85, 1.99, 8.42], [8.09, 10.59, 3.06], [9.2, 8.31, 1.36], [7.38, 2.8, 5.46], [3.66, 5.84, 10.63], [10.84, 0.53, 8.1], [1.19, 8.63, 7.55], [6.63, 3.96, 5.39], [7.13, 4.81, 8.02], [2.19, 4.44, 3.2], [6.92, 1.84, 4.42], [3.57, 4.07, 3.2], [0.78, 7.66, 6.45], [4.11, 2.38, 11.23], [6.21, 2.23, 1.25], [10.51, 9.86, 6.99], [1.37, 3.63, 2.35], [2.55, 8.56, 7.86], [5.27, 2.11, 8.39], [4.82, 5.72, 10.15], [1.01, 2.3, 8.69], [9.92, 0.96, 4.4], [2.18, 1.05, 5.74], [5.69, 10.85, 10.09], [4.14, 10.82, 2.87], [7.16, 8.84, 6.25], [7.24, 9.93, 5.35], [3.29, 10.57, 1.79], [0.61, 10.99, 8.45], [2.36, 5.8, 11.15], [0.36, 9.73, 7.81], [3.15, 7.61, 6.94], [3.93, 5.54, 5.2], [1.84, 3.18, 9.36], [8.02, 9.72, 4.11], [3.38, 2.87, 1.03], [5.59, 3.78, 4.44], [10.85, 5.16, 5.35], [4.53, 7.27, 6.87], [8.2, 2.35, 6.59], [4.38, 4.52, 4.26], [10.75, 3.82, 5.65], [9.66, 7.59, 2.43], [6.84, 7.62, 9.16], [0.25, 5.62, 4.11], [5.42, 2.62, 2.38], [2.53, 5.95, 5.19], [5.5, 2.13, 0.06], [7.49, 8.32, 10.19], [1.66, 5.34, 4.17], [2.13, 6.99, 6.11], [4.11, 3.18, 2.2], [3.0, 0.86, 6.72], [3.78, 10.36, 0.48], [0.11, 2.94, 2.7], [1.9, 3.06, 1.08], [9.94, 11.12, 7.24], [5.11, 10.34, 0.03], [7.84, 2.05, 9.47], [5.9, 2.65, 3.69], [1.18, 1.16, 4.91], [4.88, 6.16, 6.08], [3.22, 9.36, 8.87]], "Si": [[0.21, 11.03, 4.19], [1.32, 6.87, 0.87], [2.56, 9.72, 10.48], [2.08, 0.78, 8.39], [8.15, 2.21, 1.43], [8.79, 5.51, 10.48], [1.39, 4.22, 10.83], [7.03, 2.91, 8.09], [4.85, 10.18, 8.51], [6.03, 0.18, 5.17], [9.06, 5.16, 8.24], [6.56, 5.79, 9.52], [8.16, 7.25, 5.91], [4.8, 0.77, 7.13], [0.67, 9.07, 0.31], [3.58, 2.28, 9.44], [9.16, 8.21, 4.09], [6.23, 1.36, 9.87], [6.89, 9.83, 11.07], [5.94, 8.38, 7.66], [10.38, 3.98, 11.02], [6.61, 5.48, 6.36], [9.82, 0.71, 0.48], [0.56, 1.56, 1.42], [10.97, 8.99, 5.41], [11.18, 2.41, 4.47], [9.87, 3.87, 1.93], [10.79, 6.04, 2.44], [9.06, 7.7, 10.94], [1.36, 10.7, 1.98], [9.06, 0.79, 6.06], [10.37, 6.47, 6.66], [9.88, 3.22, 7.22], [9.57, 2.04, 9.92], [8.32, 1.09, 3.38], [8.62, 10.12, 1.36]]}}, "density": {"method": "It's an input.", "g_per_cm3": 2.04}, "pressure": {"method": "The static pressure at that density, in r²SCAN+rVV10 by our DFT code.", "known_error": "It was within 1.5 GPa of VASP's in 19 films. It depends on the quench, and isn't a prediction of a deposited film's stress.", "gpa": -2.8}, "thermal_conductivity": {"method": "Calculated by the harmonic theory of Allen and Feldman, in r²SCAN+rVV10 without spin, by our plane-wave PAW DFT code. That relaxed the cell's atoms again at its volume, to 0.003 eV/Å, and found its force constants by perturbation theory, at 500 eV and the k-point (¼, ¼, ¼). They were interpolated to 4×4×4 wavevectors. The long-ranged forces of the Born charges are left out in this cell, where the filled and empty levels at that k-point, which may be a defect's, lie within 0.5 eV, and the levels there are smeared by 0.05 eV. A mode's diffusivity sums its couplings to the others by the heat flux, and we gave that sum's delta function a Gaussian's standard deviation of 1.7 meV, which is four spacings of the lower half of the modes. The modes have Bose–Einstein statistics, and the structure is frozen at every temperature. Anharmonicity, the long free paths of sound waves, any electrons' heat and a film's interfaces are left out.", "known_error": "It failed its check, and can read far too low. For 17 films of silicon nitride, silicon and carbon at room temperature, it gave a median 0.7 of the measured value, and 0.4 to 1.0 for eight in ten. It told them apart no better than one constant does. Hydrogenated silicon came out at a third of the measured value, and a bulk diamond-like carbon at under a tenth. Three carbon films read 0.8 to 1.5 at room temperature, and 0.4 to 0.9 at 100 K.", "at_300_k_w_per_m_k": 0.845, "along_x_y_and_z_at_300_k_w_per_m_k": [0.927, 0.784, 0.826], "by_temperature_w_per_m_k": {"100 K": 0.378, "150 K": 0.567, "200 K": 0.697, "250 K": 0.785, "300 K": 0.845, "400 K": 0.92, "500 K": 0.962, "600 K": 0.988}}, "notes_on_the_results": {"remarks": ["1 of the 6 melts ended with crystallites or stacked layers, and is left out.", "At this density 1 of the 6 melts ended with a large hole, or with no network that runs through the cell in all three directions, and is left out.", "The cells that count have small voids, as 3% of their volume lies over 2.5 Å from any atom."]}, "run_times": ["r²SCAN+rVV10 relaxation, perturbation theory and Allen–Feldman sums in our DFT code (100 atoms): 588 s on 16 vCPUs (AMD EPYC)."]}